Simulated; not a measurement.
{"formula": "TiFe6Ge6", "space_group": "P6/mmm", "property": "electric field gradients and quadrupole couplings", "method": {"name": "r²SCAN", "program": "dft", "known_error": "In our tests on 74 crystals, none a known magnet or with a U, 83 quadrupole couplings lay typically 10% from the measured ones, but small ones can be far off, and in four salts with nearly degenerate d orbitals Fe's Mössbauer splittings were mostly 1.6 to 3 times too large."}, "notes": ["The gradients are for atoms at rest. Vzz is the tensor's principal value of largest size. A coupling is the size of eQVzz/h, for the isotope's tabulated quadrupole moment Q (Stone, IAEA, INDC(NDS)-0833, 2021). A site's number counts its element's sites in the structure's order.", "The gradients are those of the magnetic state, whose order, uneven filling of the orbitals or slight distortion can give a site a gradient or an asymmetry that the structure's symmetry forbids. Where it makes a site's atoms differ, the largest is given. An NQR line leaves out the hyperfine field of that order, which would split it.", "The remaining notes are on the crystal's structure and ground state.", "r²SCAN puts the magnetic metals Cr, Fe and Co too low in energy beside many of their compounds, so one that has been made can seem unstable, most of all where that element is among its competing phases.", "r²SCAN can give a metal moments that are too large, or that the real one lacks, and can choose the wrong order."], "caution": "Some of these results are doubtful; see the notes after them.", "values": {"sites": {"Ti": {"Vzz_1e21_V_per_m2": -3.59, "asymmetry": 0.0, "Vzz_axis": "along c (towards a neighbouring Ge)", "isotope": "49Ti", "quadrupole_coupling_size_MHz": 21.4, "highest_NQR_line_MHz": 4.59}, "Fe": {"Vzz_1e21_V_per_m2": -3.57, "asymmetry": 0.73}, "Ge1": {"Vzz_1e21_V_per_m2": -11.0, "asymmetry": 0.0, "isotope": "73Ge", "quadrupole_coupling_size_MHz": 52.0, "highest_NQR_line_MHz": 8.66}, "Ge2": {"Vzz_1e21_V_per_m2": -16.3, "asymmetry": 0.0, "isotope": "73Ge", "quadrupole_coupling_size_MHz": 77.1, "highest_NQR_line_MHz": 12.9}, "Ge3": {"Vzz_1e21_V_per_m2": -4.12, "asymmetry": 0.0, "isotope": "73Ge", "quadrupole_coupling_size_MHz": 19.5, "highest_NQR_line_MHz": 3.25}}}, "structure": {"cell": {"a": 5.024, "c": 8.077}, "sites": [["Ti", "1a", 0, 0, 0], ["Fe", "6i", 0.5, 0, 0.2494], ["Ge", "2c", "1/3", "2/3", 0], ["Ge", "2d", "1/3", "2/3", 0.5], ["Ge", "2e", 0, 0, 0.3308]], "relaxed_in": "r²SCAN", "starting_structure": "a calculated one from the Materials Project"}, "ground_state": {"method": "r²SCAN", "program": "dft", "energy_above_hull_meV_per_atom": 7, "magnetic_order": "antiferromagnetic"}, "notes_on_the_results": {"notes": ["At Fe, Ge1, Ge2 and Ge3, a coarser mesh of k-points may change the gradient by up to a quarter, or by 0.04 × 10²¹ V/m² where it is small."]}, "run_times": {"this_property": ["r²SCAN single point with electric field gradients, 2 runs (13 atoms, spin-polarised): 21 s (600 k-points) and 46 s (1,352 k-points) on 16 vCPUs (AMD EPYC)."]}}